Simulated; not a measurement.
{"property": "adsorption energy", "adsorbate": "O", "adsorbate_name": "oxygen atom", "adsorbate_formula": "O", "surface": "bare Cu(111)", "series": ["Adsorption of single atoms on bare Cu(111), changing the element", "Adsorption of OHx on bare Cu(111), changing the number of H", "Adsorption of O on the close-packed faces of bare metals, changing the metal", "Adsorption of O on bare Cu, changing the face", "Adsorption of O on the metals, nitrides and oxides that meet in selective deposition, changing the surface"], "definition": "The energy of the slab with one adsorbate, less those of the relaxed clean slab and the free adsorbate, so that a negative one means binding. It has no zero-point, thermal or spin–orbit term.", "method": "Plane-wave PAW DFT, with a dipole correction and Gaussian smearing of 0.2 eV, extrapolated to none. r²SCAN+rVV10 relaxed the slabs at a cutoff of 570 eV with a shifted 2×2 mesh, and their energies are single points with a shifted 4×4 mesh. rev-vdW-DF2, vdW-DF2 and RPBE each relaxed the lowest structure and its references again, with no search of its own (so a looser form may be lower in it) and with the slab scaled to its own lattice, at 510 eV (570 for vdW-DF2). The free adsorbate is in a box, at Γ with 0.01 eV of smearing. The DFT code's cutoffs are the middle of a smooth edge, and its single points have its search for lower electronic states. The slab's runs have no spin, and that with the adsorbate was tested for a magnetic state.", "slab": "The slab was cut from the bulk crystal, with 4 atomic layers. The lowest 2 are held at the bulk's places. Its cell has 64 Cu, and one adsorbate on one side, which is 1.14 per nm².", "search": "The learned potential PET-MAD with D3 and another learned potential proposed poses from 128 starts and 16 further moves. DFT took a few steps in 3 trials, and went on to relax 2. The search didn't look for reactions with the surface or for sites beneath it, which may lie lower. Starts were put in contact, so a barrier may lie between the gas and a structure here.", "known_errors": "Against 21 measured energies of atoms, CH₃, CO and NO on late transition metals, most at a higher coverage than ours, r²SCAN+rVV10 failed our check. It missed them by 0.55 eV on average (23% of their mean), always binding too strongly, and changes between like cases by 0.14 eV (38%). The other methods' errors in the energies were 20% in rev-vdW-DF2, 8% in vdW-DF2 and 8% in RPBE. For CO and NO alone r²SCAN+rVV10's error was 51%, and it put CO on another site on 4 of 5 metals where it is measured on top. Against the RPA on its own structures, on Cu, Ru, Mo and TiN, r²SCAN+rVV10 bound molecules more strongly by 0.42 eV on average (44%, in 38 cases), and atoms and radicals by 0.45 eV (12%, in 17). rev-vdW-DF2 did so by 21% and 13%. In 70 random cases, two searches that were at least as thorough as this one differed by over 0.05 eV in five (by up to 1.2 eV, or about 50%), and in a sixth only one of them found a minimum with the molecule whole. So a lower structure is missed in a few per cent or more. In 25 cases, 1.3 to 2 times the area moved the energy by 0.02 eV on average (1%), and 0.19 at most. On ten metallic faces two more held layers moved CO's and O's energies by 0.06 eV on average (2%), and by 0.13 at most.", "adsorption_energy_eV": {"r²SCAN+rVV10": -4.73, "rev-vdW-DF2": -4.83, "vdW-DF2": -4.49, "RPBE": -4.29}, "the_same_from_half_of_O2_eV": {"r²SCAN+rVV10": -1.9, "rev-vdW-DF2": -1.75, "vdW-DF2": -1.8, "RPBE": -1.39}, "in_r²SCAN+rVV10": {"geometry": {"about": "A bond here is a distance within 0.4 Å of the sum of two covalent radii, or 0.3 Å with H.", "binding": "It is bonded to 3 Cu of the surface, in a hollow with no atom of the next layer beneath it.", "bonds_to_the_surface": {"adsorbate O to surface Cu": {"ang": [1.87, 1.87, 1.87], "bond_index_ICOBI": [0.3, 0.3, 0.3]}}, "height_of_its_lowest_O_over_the_outermost_Cu_ang": 1.15, "largest_move_in_the_slab_but_for_H_ang": {"Cu": 0.12}, "shortest_distance_to_its_periodic_images_ang": 10.07}, "parts_of_the_energy_eV": {"straining_the_slab": 0.14, "joining_the_two_in_those_shapes": -4.87}, "rVV10's_term_within_the_whole_eV": -0.1, "bader_charges_e": {"net_on_the_adsorbate's_atoms": -1.0, "at_its_closest_bonds_before_and_after": {"surface Cu": [-0.03, 0.26]}}, "work_function_clean_and_covered_eV": [4.93, 5.15], "d_band_centre_of_the_clean_site_from_the_fermi_level_eV": {"Cu": -2.6}, "moments_muB": {"free_adsorbate": 2.0, "clean_slab": 0.0, "slab_with_the_adsorbate": 0.0, "of_which_on_the_adsorbate_by_hirshfeld": 0.0}, "vibrations": {"about": "Harmonic and unscaled. The slab is fixed but for atoms bonded to the adsorbate (unless 6.5 or more times as heavy as their partner), so some modes are partly the slab's. The zero-point change is with all of it fixed. The adsorbed list has only modes with over 12% of their kinetic energy on the adsorbate. Modes against the surface are rough, and those under 100 cm⁻¹ aren't listed.", "adsorbed_per_cm": [518], "change_of_zero_point_energy_on_adsorption_eV": 0.08}, "other_relaxed_structures": [{"binding": "It is bonded to 3 Cu of the surface, in a hollow with an atom of the next layer beneath it.", "closest_bonds": ["adsorbate O to surface Cu, 1.87 Å", "adsorbate O to surface Cu, 1.87 Å"], "energy_from_the_same_zero_eV": -4.61}], "structure": {"about": "In Å, from the slab's nearest atom, with z along the outward normal.", "cell_ang": [[10.07, 0.0, 0.0], [-5.035, 8.721, 0.0], [0.0, 0.0, 23.0]], "adsorbate": ["O -1.31 -0.78 1.08"], "nearest_atoms_of_the_slab": ["Cu 0.00 0.00 0.00", "Cu -1.33 -2.30 0.00", "Cu -2.65 -0.01 0.01", "Cu 1.23 -2.25 -0.11", "Cu -1.32 2.18 -0.10", "Cu -3.88 -2.25 -0.10", "Cu -1.31 0.67 -2.09", "Cu -2.57 -1.50 -2.09", "Cu -0.06 -1.50 -2.10", "Cu 2.47 -0.04 -0.10"]}}, "as_the_other_functionals_relaxed_it": {"rev-vdW-DF2": {"lattice_longer_by_percent": 1.3, "bond_from_its_O_to_Cu_ang": 1.89}, "vdW-DF2": {"lattice_longer_by_percent": 5.4, "bond_from_its_O_to_Cu_ang": 1.92}, "RPBE": {"lattice_longer_by_percent": 3.2, "bond_from_its_O_to_Cu_ang": 1.91}}, "orbital_levels_from_the_vacuum_eV": {"about": "An empty level within 1.2 eV of the vacuum is left out.", "r²SCAN+rVV10": {"free_adsorbate": {"highest_filled": -7.89, "lowest_empty": -5.43}}}, "runs_below": "They are those on the slab with its adsorbate, and any that ran out of memory. The references' had like inputs, and are left out with their warnings. The first steps were stopped after six on purpose, which the DFT code can call a failure.", "run_times": ["relaxations with a learned potential, and not DFT, 2 runs (65 atoms): 1 to 6 s each on one shared H100.", "anneals by molecular dynamics, and relaxations with a learned potential, and not DFT (65 atoms): 21 s on one shared H100.", "search for poses with the learned potential PET-MAD-S 1.6.0 and D3 (65 atoms): 357 s on 16 vCPUs (AMD EPYC).", "r²SCAN+rVV10 first steps from several poses in the DFT code (65 atoms): 211 s on 8 vCPUs (AMD EPYC).", "r²SCAN+rVV10 forces at displaced structures, for vibrations, in the DFT code (65 atoms): 816 s on 8 vCPUs (AMD EPYC).", "r²SCAN+rVV10 single point (65 atoms): 574 s on 16 vCPUs (AMD EPYC).", "r²SCAN+rVV10 single point (65 atoms): 250 s on 8 vCPUs (AMD EPYC).", "rev-vdW-DF2 relaxation (65 atoms): 50 s on 8 vCPUs (AMD EPYC).", "rev-vdW-DF2 single point (65 atoms): 62 s on 8 vCPUs (AMD EPYC).", "vdW-DF2 relaxation (65 atoms): 69 s on 8 vCPUs (AMD EPYC).", "vdW-DF2 single point (65 atoms): 58 s on 16 vCPUs (AMD EPYC).", "RPBE relaxation (65 atoms): 59 s on 8 vCPUs (AMD EPYC).", "RPBE single point (65 atoms): 32 s on 16 vCPUs (AMD EPYC)."]}